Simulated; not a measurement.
{"formula": "BaCaMgAu2", "space_group": "I-4m2", "property": "relaxed structure and formation energy", "method": {"name": "r²SCAN", "program": "our DFT code", "known_error": "On alloys and other crystals with few anions or none in our tests, it missed measured formation enthalpies by 0.05 eV per atom and volumes by 1.5% on average. Its competing phases and elements may have used any of our builds. Put on one zero, their energies agreed within 0.13 meV per atom in nine of ten, but about one magnetic run in fifty ended in another state."}, "notes": ["A learned potential took the relaxation's first steps, and DFT finished it. No distortion of lower symmetry was looked for, except any that an order of spins or orbitals brings, so the crystal may be unstable against one.", "The values with spin–orbit coupling rest on a further run, with no atom moved. All the others leave it out. In our tests on six compounds, our DFT code and VASP differed by 0.01 eV per atom on average in the coupling's effect on the formation energy.", "The hull is built from a list of measured and predicted phases of these elements, in the same method. Most of those were relaxed by a learned potential and then loosely by DFT, which in a few left the potential's cell as it was.", "In our tests the cohesive energies of 22 transition metals missed by 0.4 eV per atom on average, and a compound carries its elements' errors in proportion.", "The states at the Fermi level are averaged over about 0.1 eV.", "The formation energy is relative to bcc Ba, fcc Ca, hcp Mg and fcc Au.", "Our list of phases has no other structure of this formula, so none was compared."], "structure": {"cell": {"a": 4.63, "c": 13.096}, "sites": [["Ba", "2a", 0, 0, 0], ["Ca", "2c", 0, 0.5, 0.25], ["Mg", "2d", 0, 0.5, 0.75], ["Au", "4e", 0, 0, 0.3893]], "relaxed_in": "r²SCAN", "before_relaxation": {"source": "a calculated one from the Alexandria database", "space_group": "I-4m2", "cell": {"a": 4.643, "c": 13.329}, "sites": [["Ba", "2a", 0, 0, 0], ["Ca", "2c", 0, 0.5, 0.25], ["Mg", "2d", 0, 0.5, 0.75], ["Au", "4e", 0, 0, 0.3892]]}}, "values": {"formation_energy_eV_per_atom": -0.645, "energy_above_hull_meV_per_atom": 82, "cohesive_energy_eV_per_atom": 3.18, "band_gap_eV": 0.0, "states_at_fermi_level_per_eV_per_atom": 0.64, "unenhanced_sommerfeld_coefficient_mJ_per_K2_per_mol_of_atoms": 1.51, "density_g_per_cm3": 7.05, "volume_Å3_per_atom": 28.07, "magnetic_order": "none", "formation_energy_with_spin_orbit_eV_per_atom": -0.657, "band_gap_with_spin_orbit_eV": 0.0, "states_at_fermi_level_with_spin_orbit_per_eV_per_atom": 0.58, "dimensions_of_bonding": 3, "is_polar": false, "nearest_neighbours_Å": {"Au–Au": 2.9, "Ca–Au": 2.95, "Mg–Au": 2.95, "Ba–Au": 3.58}, "neighbours": {"Ba": "8 Au at 3.58 Å, 4 Ca at 4.01 Å and 4 Mg at 4.01 Å", "Ca": "4 Au at 2.95 Å, 4 Mg at 3.27 Å and 4 Ba at 4.01 Å [distorted cuboctahedron]", "Mg": "4 Au at 2.95 Å, 4 Ca at 3.27 Å and 4 Ba at 4.01 Å [distorted cuboctahedron]", "Au": "1 Au at 2.90 Å, 2 Ca at 2.95 Å, 2 Mg at 2.95 Å and 4 Ba at 3.58 Å"}, "lowest_mixture_of_other_formulas": [{"formula": "CaMgAu", "space_group": "Pnma", "share_of_atoms": 0.6, "formation_energy_eV_per_atom": -0.685, "structure_is_from": "OQMD"}, {"formula": "BaAu", "space_group": "Pnma", "share_of_atoms": 0.4, "formation_energy_eV_per_atom": -0.789, "structure_is_from": "the Materials Project"}], "energy_above_that_mixture_meV_per_atom": 82}, "notes_on_the_results": {"notes": ["No lower state came from starting with parallel spins."]}, "run_times": {"relaxation_and_ground_state": ["The learned potential PET-MAD, first guess at the structure, which DFT may not use (5 atoms): 18 s on 4 vCPUs (AMD EPYC).", "Our DFT code, r²SCAN single point, 5 runs (5 atoms): from 7 s (243 k-points, light settings) to 15 s (800 k-points) on 4 vCPUs (AMD EPYC), summing to 58 s.", "Our DFT code, r²SCAN relaxation (5 atoms, 256 k-points, 4 steps): 12 s on 4 vCPUs (AMD EPYC).", "Our DFT code, r²SCAN single point with band energies (5 atoms, 288 k-points, bands at 153 k-points): 19 s on 4 vCPUs (AMD EPYC).", "Our DFT code, r²SCAN single point with density of states (5 atoms, 147 k-points, 1,176-point k-mesh for the density of states): 15 s on 4 vCPUs (AMD EPYC).", "Our DFT code, r²SCAN+SOC single point with density of states (5 atoms, 147 k-points, 1,176-point k-mesh for the density of states): 21 s on 16 vCPUs (Intel Xeon).", "Together these used 14 vCPU-minutes."]}}